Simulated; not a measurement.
{"formula": "C18H12N2O2Pt", "space_group": "P2_1/c", "property": "Bader charges", "method": {"name": "r²SCAN+rVV10, with Bader's analysis of the density", "program": "our DFT code", "known_error": "In our tests on over 100 crystals, our DFT code's and VASP's mean charges of an element differed by 0.01 e in the median, and by about 0.3 e at most, in perchlorates, where our DFT code's match a calculation with all the electrons."}, "notes": ["Sites are numbered by element in the order of the structure's list, and are given only where an element's atoms differ by 0.05 e or more.", "A Bader charge is not an oxidation state: in a salt it's usually smaller, and in an alloy it also counts how the atoms share the space.", "Our own script averages the atoms' charges, and gives any maximum of the density on a bond between two like atoms of a non-metal or metalloid to those atoms.", "The values leave out spin–orbit coupling."], "caution": "The crystal's structure or ground state is in some doubt; see the notes after the results.", "values": {"mean_charges_e": {"N": -1.28, "H": 0.07, "Pt": 0.91, "C": 0.17, "O": -1.12}, "charges_of_unlike_sites_e": {"H1": 0.11, "H2": 0.11, "H3": 0.05, "H4": 0.07, "H5": 0.04, "H6": 0.05, "C1": 0.54, "C2": -0.02, "C3": 0.69, "C4": 0.44, "C5": -0.04, "C6": -0.04, "C7": 0.0, "C8": -0.04, "C9": -0.03}, "mean_basin_volumes_Å3": {"N": 11.2, "H": 6.6, "Pt": 19.8, "C": 10.2, "O": 14.5}}, "structure": {"cell": {"a": 11.287, "b": 4.601, "c": 14.837, "beta": 119.68}, "sites": [["N", "4e", 0.1156, 0.2176, 0.6101], ["H", "4e", 0.0365, 0.2351, 0.2077], ["H", "4e", 0.1945, 0.5963, 0.3358], ["H", "4e", 0.2935, 0.0972, 0.4009], ["H", "4e", 0.3669, 0.6525, 0.8029], ["H", "4e", 0.4583, 0.731, 0.518], ["H", "4e", 0.4648, 0.5854, 0.681], ["Pt", "2a", 0, 0, 0], ["C", "4e", 0.1117, 0.1515, 0.6956], ["C", "4e", 0.2014, 0.553, 0.2668], ["C", "4e", 0.2021, 0.1656, 0.4955], ["C", "4e", 0.2078, 0.0832, 0.5897], ["C", "4e", 0.2949, 0.0365, 0.4719], ["C", "4e", 0.2959, 0.6893, 0.2486], ["C", "4e", 0.3018, 0.6249, 0.1578], ["C", "4e", 0.3882, 0.6702, 0.0392], ["C", "4e", 0.3932, 0.7523, 0.1306], ["O", "4e", 0.1099, 0.1421, 0.9357]], "relaxed_in": "r²SCAN+rVV10", "starting_structure": "a measured one from the Crystallography Open Database"}, "ground_state": {"method": "r²SCAN+rVV10", "program": "our DFT code", "energy_above_hull_meV_per_atom": 208, "magnetic_order": "none"}, "notes_on_the_results": {"notes": ["The remaining notes are on the crystal's structure and ground state.", "In our tests on crystals of molecules, so narrow a gap in r²SCAN+rVV10 was typically 25 to 40% narrower than HSE06's."]}, "run_times": {"this_property": ["Our DFT code, r²SCAN+rVV10 single point with Bader charges (70 atoms, 60 k-points): 56 s on 16 vCPUs (Intel Xeon)."]}}